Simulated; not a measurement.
{"formula": "TiSnO4", "space_group": "I-4m2", "property": "Seebeck coefficient against doping and temperature", "of": {"carriers": "holes"}, "method": {"name": "Boltzmann equation at a constant relaxation time, on r²SCAN's bands with spin–orbit coupling", "program": "The DFT code and BoltzTraP2 26.3.1", "known_error": "In our only tests with gaps over 1 eV in r²SCAN, on three oxides and TiCoSb, whose gaps reach 2.2 eV, it fell short of all 14 measured coefficients, typically by a third."}, "notes": ["BoltzTraP2 interpolated the bands from 186 k-points that symmetry leaves distinct, and misses further points near the edges by about 1 meV.", "Each mass is that of one parabolic band with as many holes and the same conductivity or Seebeck coefficient.", "The values without an axis are for grains of all orientations side by side.", "While one sign of carrier conducts, the coefficient depends on how the relaxation time changes with energy, and not on its length. The second set of values has scattering in proportion to the density of states, which in doped crystals missed measurements by more, nearly always falling short, and sometimes had the wrong sign.", "Doping only moves the Fermi level in the static crystal's bands, which is crude at 10²¹ per cm³. Phonon drag and polarons are left out, and whether the crystal can be so doped or so heated isn't calculated.", "The remaining notes are on the crystal's structure and ground state.", "The gap in r²SCAN is typically 20 to 30% too narrow, by our tests."], "caution": "Some of these results are doubtful; see the notes after them.", "values": {"net_doping_per_cm3": [1e+18, 1e+19, 1e+20, 1e+21], "seebeck_coefficient_microvolt_per_K": {"300 K": [751, 553, 355, 163], "600 K": [816, 618, 420, 222], "900 K": [853, 655, 457, 259]}, "seebeck_coefficient_with_scattering_by_density_of_states_microvolt_per_K": {"300 K": [732, 534, 338, 160], "600 K": [813, 615, 417, 222], "900 K": [844, 645, 447, 248]}, "seebeck_coefficient_by_axis_microvolt_per_K": {"a": {"300 K": [771, 573, 375, 181], "600 K": [831, 632, 434, 235], "900 K": [863, 664, 466, 267]}, "c": {"300 K": [695, 497, 298, 92], "600 K": [734, 535, 336, 132], "900 K": [770, 572, 374, 176]}}, "conductivity_over_relaxation_time_1e18_per_ohm_m_s": {"300 K": [0.0058, 0.058, 0.57, 5.5], "600 K": [0.0054, 0.054, 0.54, 5.3], "900 K": [0.0053, 0.053, 0.53, 5.2]}, "conductivity_over_relaxation_time_by_axis_1e18_per_ohm_m_s": {"a": {"300 K": [0.0063, 0.063, 0.64, 6.6], "600 K": [0.0069, 0.069, 0.69, 7.0], "900 K": [0.0071, 0.071, 0.71, 7.2]}, "c": {"300 K": [0.0046, 0.046, 0.45, 3.3], "600 K": [0.0025, 0.025, 0.24, 1.9], "900 K": [0.0016, 0.016, 0.16, 1.3]}}, "fermi_level_below_the_valence_band_top_eV": {"300 K": [-0.17, -0.11, -0.05, 0.03], "600 K": [-0.38, -0.26, -0.14, -0.01], "900 K": [-0.61, -0.43, -0.25, -0.06]}, "conductivity_mass_in_electron_masses": {"300 K": [4.9, 4.9, 4.9, 5.1], "600 K": [5.2, 5.2, 5.2, 5.3], "900 K": [5.4, 5.4, 5.4, 5.4]}, "seebeck_mass_in_electron_masses": {"300 K": [7.4, 7.4, 7.3, 6.9], "600 K": [6.1, 6.1, 6.1, 5.8], "900 K": [5.4, 5.4, 5.4, 5.3]}, "highest_power_factor_over_relaxation_time_1e10_W_per_m_K2_s": {"300 K": 15, "600 K": 26, "900 K": 35}, "doping_at_that_power_factor_per_cm3": {"300 K": 1e+21, "600 K": 1e+21, "900 K": 1e+21}, "seebeck_coefficient_at_that_power_factor_microvolt_per_K": {"300 K": 166, "600 K": 222, "900 K": 259}, "gap_of_these_bands_eV": 2.77}, "structure": {"cell": {"a": 3.853, "c": 10.197}, "sites": [["Ti", "2a", 0, 0, 0], ["Sn", "2c", 0, 0.5, 0.25], ["O", "4e", 0, 0, 0.1954], ["O", "4f", 0, 0.5, 0.0424]], "relaxed_in": "r²SCAN", "starting_structure": "a calculated one from the Alexandria database"}, "ground_state": {"method": "r²SCAN", "program": "dft", "energy_above_hull_meV_per_atom": 82, "magnetic_order": "none"}, "notes_on_the_results": {"notes": ["The bands have a gap of 2.77 eV, against a gap of 2.77 eV without spin–orbit coupling.", "Within 0.3 eV of their top, the valence bands have maxima at the zone-boundary point k = (0.5, 0.5, 0) (2 valleys). Here k is in the reciprocal axes of the conventional cell. Valleys with a barrier of under 15 meV between them count as one.", "The highest power factor is sought among the dopings of 10¹⁷ to 10²¹ per cm³ that give the coefficient the carriers' own sign, and leave the Fermi level within 0.5 eV of the gap. At 600 and 900 K it is still rising at one of those limits.", "The remaining notes are on the crystal's structure and ground state.", "Another structure of this formula, one from the Materials Project in space group Cmmm, lies 56 meV per atom below the crystal."]}, "run_times": {"this_property": ["r²SCAN+SOC single point with band energies, 2 runs (6 atoms, 147 k-points): 14 s (bands at 54 k-points) and 18 s (bands at 60 k-points) on 4 vCPUs (AMD EPYC).", "r²SCAN+SOC single point with band energies (6 atoms, 147 k-points, bands at 112 k-points): 8 s on 16 vCPUs (AMD EPYC).", "BoltzTraP2, band interpolation and Boltzmann transport (6 atoms, 14 bands, 186 irreducible k-points): 11 s on 4 vCPUs (AMD EPYC).", "BoltzTraP2, band interpolation and search for valleys (6 atoms, 14 bands, 186 irreducible k-points): 4 s on 4 vCPUs (AMD EPYC).", "Together these used 5.3 vCPU-minutes."]}}